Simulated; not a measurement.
{"formula": "CaLa4Si3O13", "space_group": "P6_3", "property": "electronic permittivity and Born charges", "method": {"name": "HSE06 perturbation theory, with the ions held, on the structure from r²SCAN", "program": "dft", "known_error": "In our tests of HSE06 on 19 crystals without moments, the electronic permittivity was typically 2% from the measured one, and at worst 35% too low."}, "notes": ["The indices and the reflectance, at normal incidence, hold well below the gap and above the vibrations, and the polarisability is by Clausius and Mossotti's relation. A single permittivity is a mean over directions, and the single index and the reflectance follow from the mean electronic permittivity. The principal indices are listed lowest first, and the birefringence is their spread.", "Tensors have x along a and y in the plane of a and b, and a Born tensor is that of the atom at its site's listed position, with a row for each direction of the field. An element's sites are numbered in the structure's order.", "The structure's stability wasn't tested in HSE06.", "The remaining notes are on the crystal's structure and ground state.", "The gap in r²SCAN is typically 20 to 30% too narrow, by our tests."], "structure": {"cell": {"a": 9.653, "c": 7.143}, "sites": [["Ca", "2b", "1/3", "2/3", 0.0074], ["La", "2b", "1/3", "2/3", 0.5063], ["La", "6c", 0.0141, 0.769, 0.2539], ["Si", "6c", 0.0301, 0.6268, 0.7524], ["O", "2a", 0, 0, 0.212], ["O", "6c", 0.0713, 0.7541, 0.9237], ["O", "6c", 0.1023, 0.7379, 0.5648], ["O", "6c", 0.1285, 0.5314, 0.7724], ["O", "6c", 0.1619, 0.4906, 0.2421]], "relaxed_in": "r²SCAN", "starting_structure": "a calculated one from the Materials Project"}, "values": {"electronic_permittivity": 3.37, "refractive_index": 1.84, "principal_refractive_indices": [1.822, 1.843, 1.843], "birefringence": 0.021, "reflectance_below_the_gap": 0.087, "electronic_polarisability_Å3_per_formula_unit": 30.4, "electronic_permittivity_tensor": [[3.4, 0, 0], [0, 3.4, 0], [0, 0, 3.32]], "born_charges_e": [{"site": "Ca", "mean": 2.48, "tensor": [[2.33, 0.02, 0], [-0.02, 2.33, 0], [0, 0, 2.79]]}, {"site": "La1", "mean": 4.03, "tensor": [[3.97, 0.03, 0], [-0.03, 3.97, 0], [0, 0, 4.15]]}, {"site": "La2", "mean": 4.06, "tensor": [[3.92, -0.2, 0.14], [-0.18, 4.22, -0.17], [0.13, -0.05, 4.05]]}, {"site": "Si", "mean": 3.09, "tensor": [[3.25, -0.04, -0.16], [-0.02, 3.17, 0.07], [-0.37, -0.01, 2.84]]}, {"site": "O1", "mean": -2.58, "tensor": [[-3.22, -0.06, 0], [0.06, -3.22, 0], [0, 0, -1.3]]}, {"site": "O2", "mean": -2.13, "tensor": [[-1.55, 0.07, 0.33], [0.03, -2.11, -0.23], [0.32, -0.19, -2.72]]}, {"site": "O3", "mean": -2.16, "tensor": [[-1.94, 0.16, -0.13], [0.15, -1.89, 0.28], [-0.06, 0.25, -2.64]]}, {"site": "O4", "mean": -2.09, "tensor": [[-2.25, 0.3, 0.12], [0.3, -2.4, 0.12], [0.14, 0.13, -1.63]]}, {"site": "O5", "mean": -2.08, "tensor": [[-2.17, -0.41, -0.11], [-0.4, -2.29, -0.15], [-0.17, -0.17, -1.76]]}]}, "measured": ["Measured on CaLa4(SiO4)3O (P63/m): refractive index 1.823 (single crystal, along c, Nd-doped laser crystal).", "Measured on CaLa4(SiO4)3O (P63/m): refractive index 1.857 (single crystal, in the basal plane, Nd-doped laser crystal)."], "ground_state": {"method": "r²SCAN", "program": "dft", "energy_above_hull_meV_per_atom": 0, "magnetic_order": "none"}, "run_times": {"this_property": ["HSE06 single point (42 atoms, 2×2×2 k-mesh): 25 s on 16 vCPUs (Intel Xeon).", "HSE06 DFPT permittivity and Born charges with their ground state (42 atoms, 2×2×2 k-mesh, further k-points of its own for the field's response): 84 s on 32 vCPUs (Intel Xeon).", "Together these used 51 vCPU-minutes."]}}